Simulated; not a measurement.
{"formula": "La2FePt3Si4", "space_group": "P-4m2", "property": "Bader charges", "method": {"name": "r²SCAN, with Bader's analysis of the density", "program": "our DFT code", "known_error": "In our tests on over 100 crystals, our DFT code's and VASP's mean charges of an element differed by 0.01 e in the median, and by about 0.3 e at most, in perchlorates, where our DFT code's match a calculation with all the electrons."}, "notes": ["Sites are numbered by element in the order of the structure's list, and are given only where an element's atoms differ by 0.05 e or more.", "A Bader charge is not an oxidation state: in a salt it's usually smaller, and in an alloy it also counts how the atoms share the space.", "Our own script averages the atoms' charges, and gives any maximum of the density on a bond between two like atoms of a non-metal or metalloid to those atoms.", "Electrons between the atoms, as in an electride, count as an atom's unless the density has a maximum there.", "The values leave out spin–orbit coupling.", "The remaining notes are on the crystal's structure and ground state.", "r²SCAN puts the magnetic metals Cr, Fe and Co too low in energy beside many of their compounds, so one that has been made can seem unstable, most of all where that element is among its competing phases.", "r²SCAN can give a metal moments that are too large, or that the real one lacks, and can choose the wrong order."], "values": {"mean_charges_e": {"La": 1.61, "Fe": 0.18, "Pt": -1.8, "Si": 0.49}, "charges_of_unlike_sites_e": {"Pt1": -1.53, "Pt2": -1.93, "Si1": 0.88, "Si2": 0.88, "Si3": 0.11}, "mean_basin_volumes_Å3": {"La": 20.1, "Fe": 13.9, "Pt": 23.9, "Si": 13.7}}, "structure": {"cell": {"a": 4.256, "c": 9.971}, "sites": [["La", "2g", 0, 0.5, 0.2523], ["Fe", "1a", 0, 0, 0], ["Pt", "1b", 0.5, 0.5, 0], ["Pt", "2g", 0, 0.5, 0.6208], ["Si", "1c", 0.5, 0.5, 0.5], ["Si", "1d", 0, 0, 0.5], ["Si", "2g", 0, 0.5, 0.8734]], "relaxed_in": "r²SCAN", "starting_structure": "a calculated one from the Alexandria database"}, "ground_state": {"method": "r²SCAN", "program": "our DFT code", "energy_above_hull_meV_per_atom": 7, "magnetic_order": "antiferromagnetic"}, "run_times": {"this_property": ["Our DFT code, r²SCAN single point with Bader charges (20 atoms, 256 k-points, spin-polarised): 2.0 min on 16 vCPUs (AMD EPYC)."]}}